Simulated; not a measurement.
{"formula": "Al2O3", "crystal": "Al2O3", "space_group": "R-3c", "property": "how much a point defect lowers the lattice thermal conductivity", "of": {"defect": "Cu on Al's site", "site": "12c (0, 0, 0.1482)", "charge": 0, "unpaired_electrons": 2, "guest's_distance_from_that_site_in_r²SCAN_Å": 0.01, "masses_amu": {"Cu": 63.5, "Al": 27.0}, "1e20_per_cm3_as_percent_of_the_atoms": 0.085}, "series": ["Defects on Al's site in Al2O3, at a charge of 0, as scatterers of heat", "Cu on Al's site in Al2O3, at each charge, as a scatterer of heat", "Cu on Al's site in different crystals, at a charge of 0, as a scatterer of heat"], "method": {"programs": "VASP 6.6.1 for the forces, phono3py 4.13 for three-phonon scattering and the Boltzmann equation, FourPhonon 1.3 for four-phonon scattering, and our own scripts for the sum over the three lowest branches, isotope scattering (by Tamura's formula), relaxations, force constants and T-matrix", "steps": ["The defect's spin and starting structure were taken from a separate search of ours in VASP, among several structures. By that search's energies in r²SCAN, set against HSE06's band edges, this is its stable charge for Fermi levels from 1.04 to 3.21 eV above the valence-band top, in a gap of 8.11 eV.", "It was relaxed in r²SCAN in supercells of 80 and 160 sites, and from r²SCAN's structure in HSE06 and in PBEsol in 80, each at that method's own lattice constants, with its spin held. Its distances and stretching constants are given for the large supercell in r²SCAN, and for the small one in the other two. ", "In each of those, force constants were calculated for the guest and its first neighbours, and for any far-moved or spin-bearing atoms and their neighbours, by moves of ±0.02 Å, with symmetry used for equivalent atoms. In r²SCAN's small supercell that was done for the nearest 11 atoms, out to about the second neighbours, and every method takes the outer ones' part from there. HSE06 and PBEsol take the change from the small supercell to the large one from r²SCAN. Further out, to about 8 Å, the change in the force constants comes from the defect's strain and the pure crystal's third-order constants.", "Each phonon's rate of scattering is the T-matrix's, which holds to all orders for one defect in an endless crystal (after Mingo and others, 2010). It's averaged over the defect's orientations, multiplied by the concentration, and added to the phonon's other rates. A rate that is given for a frequency is a weighted mean over the phonons within about 12% of it, each scaled to it as the fourth power (or within about 20% and as the square, for the pure crystal's). So near a sharp resonance it can be far from the rate at that very frequency. Mass and bonds interfere, so their separate parts don't add up to the whole. A resonance here is a frequency at which one scattering channel's phase shift rises through an odd multiple of π/2, where that channel scatters as strongly as it can. It may be sharp or very broad, and is counted only if the shift goes on by at least 0.1π before it falls back. The shifts are found with the crystal's spectrum smoothed over about 0.2% of its highest frequency, so a resonance that needs a sharper feature of that spectrum, such as a flat band's edge, isn't counted. In 200 tests on coarser grids of frequencies and wavevectors, 96% gave the same result within 3%. In the others the lowest resonance moved by up to 60%, or was found on only one grid.", "The pure crystal was relaxed in each method, at 0 K and with no thermal expansion. HSE06's was relaxed in r²SCAN with the hybrid's change in the forces and stress added, as found in a supercell of 80 atoms.", "Its harmonic force constants come from moving each atom by ±0.02 Å, in r²SCAN in a supercell of 160 atoms. HSE06's and PBEsol's are those, plus the method's own difference from r²SCAN in 80 atoms. Each supercell has one k-point, away from Γ, and a cutoff of 420 eV. The dipoles' long-range part has VASP's Born charges in PBEsol, and the electronic permittivity in r²SCAN from our DFT code. It's multiplied by 1.01 in HSE06 and 0.92 in PBEsol, as fitted to their distant force constants.", "Its third- and fourth-order constants were fitted to the forces in small, randomly shaken supercells, in r²SCAN and in PBEsol. HSE06 has no fit of its own. It takes r²SCAN's, with the third order multiplied by 0.99, the ratio of the two methods' cubic forces in one shaken supercell.", "The conductivity is the lattice's alone, with three-phonon, four-phonon and natural isotope scattering, and is a mean over directions unless one is named. Relaxation times were summed over a mesh of 2,535 wavevectors, except in the three lowest branches, which our own script summed over 6,000 distinct ones that crowd towards Γ. There the three- and four-phonon rates are interpolated, with the three-phonon ones near Γ calculated on meshes two and four times as fine. For longer waves than were calculated, both are taken to fall as the square of the frequency. What the full solution of the Boltzmann equation adds to the relaxation times' result was taken from a mesh of 441 wavevectors, and the tunnelling between branches was added."], "known_error": "This method missed our pass mark against measurements at 300 K. For 11 impurities that give few free carriers, r²SCAN's added thermal resistivity is typically off by a factor of 1.6, either way, where the mark was 1.5. The worst three are off by 2.5 to 3, and the conductivity itself typically by 22%. Of 21 pairs of their samples that differ clearly, 15 are in the right order. A twelfth impurity gave no result. No oxide is in that check. The change in the force constants is cut off beyond the nearest atoms, in every method alike. Against r²SCAN's own forces for a frozen sound wave, on ten dopants, that put the bonds' part of the scattering off by about 10% in the middle of the acoustic band, and by a typical factor of 1.5 (2.7 at worst) at the lowest frequencies tested, either way. Against published calculations of 12 defects, r²SCAN's added resistivity is within 40% for nine. For three shallow dopants it's about two to four times smaller than theirs, which we haven't explained."}, "results": {"r²SCAN": {"mean_conductivity_at_300_K_W_per_m_K": {"pure": 38.8, "1e17 per cm³": 38.8, "1e18 per cm³": 38.8, "1e19 per cm³": 38.2, "1e20 per cm³": 34.1, "1e21 per cm³": 22.1}, "defects_per_cm3_that_lower_it_by": {"a tenth": 7.8e+19, "half": "over 1e21"}, "with_1e20_defects_per_cm3": {"fall_at_300_K_percent": 12, "added_thermal_resistivity_at_300_K_m_K_per_kW": 3.6, "conductivity_at_300_K_with_part_of_the_scattering_W_per_m_K": {"the change of mass alone": 34.7, "the change of the bonds alone": 37.8}, "other_conductivities_W_per_m_K": {"across c, at 300 K": {"pure": 38.9, "with_defects": 34.3}, "along c, at 300 K": {"pure": 38.7, "with_defects": 33.6}, "at 200 K": {"pure": 76.0, "with_defects": 60.8}, "at 400 K": {"pure": 26.5, "with_defects": 24.3}, "at 600 K": {"pure": 16.7, "with_defects": 15.9}, "with boundaries that limit free paths to 20 nm, at 300 K": {"pure": 13.3, "with_defects": 12.1}, "with boundaries that limit free paths to 100 nm, at 300 K": {"pure": 22.5, "with_defects": 19.5}, "with boundaries that limit free paths to 1000 nm, at 300 K": {"pure": 32.2, "with_defects": 27.8}}, "below_which_half_of_the_heat_is_carried_by_relaxation_times_at_300_K": {"frequency_THz": {"pure": 5.1}, "free_path_nm": {"pure": 53}}, "mean_scattering_rates_of_phonons_at_300_K_per_ns": {"2 THz": {"by_the_defects": 0.2, "by_their_mass_alone": 0.15, "by_their_bonds_alone": 0.046, "in_the_pure_crystal": 33}, "3 THz": {"by_the_defects": 1.3, "by_their_mass_alone": 0.94, "by_their_bonds_alone": 0.25, "in_the_pure_crystal": 75}, "4 THz": {"by_the_defects": 5.4, "by_their_mass_alone": 4.4, "by_their_bonds_alone": 0.82, "in_the_pure_crystal": 130}, "6 THz": {"by_the_defects": 77, "by_their_mass_alone": 80, "by_their_bonds_alone": 5.3, "in_the_pure_crystal": 260}, "8 THz": {"by_the_defects": 93, "by_their_mass_alone": 84, "by_their_bonds_alone": 16, "in_the_pure_crystal": 360}, "12 THz": {"by_the_defects": 63, "by_their_mass_alone": 37, "by_their_bonds_alone": 32, "in_the_pure_crystal": 350}}}, "lowest_resonance": {"frequency_THz": 9.1}, "the_guest's_neighbours": [{"to": "3 O", "distance_Å": 1.93, "stretching_constant_eV_per_Å2": 7.4}, {"to": "3 O", "distance_Å": 2.02, "stretching_constant_eV_per_Å2": 3.8}], "Al's_neighbours_in_the_pure_crystal": [{"to": "3 O", "distance_Å": 1.85, "stretching_constant_eV_per_Å2": 6.7}, {"to": "3 O", "distance_Å": 1.97, "stretching_constant_eV_per_Å2": 1.5}], "principal_stiffnesses_against_moving_that_atom_alone_eV_per_Å2": {"Cu": [20.1, 23.3, 23.3], "Al in the pure crystal": [20.3, 23.0, 23.0]}}, "HSE06": {"mean_conductivity_at_300_K_W_per_m_K": {"pure": 36.7, "1e17 per cm³": 36.7, "1e18 per cm³": 36.6, "1e19 per cm³": 36.2, "1e20 per cm³": 32.8, "1e21 per cm³": 21.8}, "defects_per_cm3_that_lower_it_by": {"a tenth": 9.3e+19, "half": "over 1e21"}, "with_1e20_defects_per_cm3": {"fall_at_300_K_percent": 11, "added_thermal_resistivity_at_300_K_m_K_per_kW": 3.2, "conductivity_at_300_K_with_part_of_the_scattering_W_per_m_K": {"the change of mass alone": 33.0, "the change of the bonds alone": 35.9}, "other_conductivities_W_per_m_K": {"across c, at 300 K": {"pure": 36.7, "with_defects": 33.0}, "along c, at 300 K": {"pure": 36.6, "with_defects": 32.4}, "at 200 K": {"pure": 71.3, "with_defects": 58.5}, "at 400 K": {"pure": 25.2, "with_defects": 23.3}, "at 600 K": {"pure": 15.9, "with_defects": 15.2}, "with boundaries that limit free paths to 20 nm, at 300 K": {"pure": 12.9, "with_defects": 11.8}, "with boundaries that limit free paths to 100 nm, at 300 K": {"pure": 21.5, "with_defects": 19.0}, "with boundaries that limit free paths to 1000 nm, at 300 K": {"pure": 30.5, "with_defects": 26.8}}, "below_which_half_of_the_heat_is_carried_by_relaxation_times_at_300_K": {"frequency_THz": {"pure": 5.1}, "free_path_nm": {"pure": 51}}, "mean_scattering_rates_of_phonons_at_300_K_per_ns": {"2 THz": {"by_the_defects": 0.2, "by_their_mass_alone": 0.15, "by_their_bonds_alone": 0.045, "in_the_pure_crystal": 35}, "3 THz": {"by_the_defects": 1.3, "by_their_mass_alone": 0.99, "by_their_bonds_alone": 0.25, "in_the_pure_crystal": 80}, "4 THz": {"by_the_defects": 5.2, "by_their_mass_alone": 4.6, "by_their_bonds_alone": 0.82, "in_the_pure_crystal": 140}, "6 THz": {"by_the_defects": 67, "by_their_mass_alone": 85, "by_their_bonds_alone": 5.0, "in_the_pure_crystal": 280}, "8 THz": {"by_the_defects": 85, "by_their_mass_alone": 80, "by_their_bonds_alone": 14, "in_the_pure_crystal": 380}, "12 THz": {"by_the_defects": 58, "by_their_mass_alone": 36, "by_their_bonds_alone": 30, "in_the_pure_crystal": 380}}}, "lowest_resonance": {"frequency_THz": 11}, "the_guest's_neighbours": [{"to": "3 O", "distance_Å": 1.92, "stretching_constant_eV_per_Å2": 7.5}, {"to": "3 O", "distance_Å": 2.0, "stretching_constant_eV_per_Å2": 4.1}], "Al's_neighbours_in_the_pure_crystal": [{"to": "3 O", "distance_Å": 1.85, "stretching_constant_eV_per_Å2": 6.4}, {"to": "3 O", "distance_Å": 1.97, "stretching_constant_eV_per_Å2": 1.4}], "principal_stiffnesses_against_moving_that_atom_alone_eV_per_Å2": {"Cu": [21.7, 24.5, 24.5], "Al in the pure crystal": [19.9, 22.7, 22.7]}}, "PBEsol": {"mean_conductivity_at_300_K_W_per_m_K": {"pure": 35.9, "1e17 per cm³": 35.9, "1e18 per cm³": 35.8, "1e19 per cm³": 35.3, "1e20 per cm³": 31.5, "1e21 per cm³": 20.3}, "defects_per_cm3_that_lower_it_by": {"a tenth": 7.6e+19, "half": "over 1e21"}, "with_1e20_defects_per_cm3": {"fall_at_300_K_percent": 12, "added_thermal_resistivity_at_300_K_m_K_per_kW": 3.9, "conductivity_at_300_K_with_part_of_the_scattering_W_per_m_K": {"the change of mass alone": 32.3, "the change of the bonds alone": 34.8}, "other_conductivities_W_per_m_K": {"across c, at 300 K": {"pure": 36.1, "with_defects": 31.8}, "along c, at 300 K": {"pure": 35.5, "with_defects": 30.7}, "at 200 K": {"pure": 69.5, "with_defects": 55.4}, "at 400 K": {"pure": 24.7, "with_defects": 22.5}, "at 600 K": {"pure": 15.6, "with_defects": 14.8}, "with boundaries that limit free paths to 20 nm, at 300 K": {"pure": 12.7, "with_defects": 11.5}, "with boundaries that limit free paths to 100 nm, at 300 K": {"pure": 21.2, "with_defects": 18.3}, "with boundaries that limit free paths to 1000 nm, at 300 K": {"pure": 29.9, "with_defects": 25.8}}, "below_which_half_of_the_heat_is_carried_by_relaxation_times_at_300_K": {"frequency_THz": {"pure": 5.0}, "free_path_nm": {"pure": 49}}, "mean_scattering_rates_of_phonons_at_300_K_per_ns": {"2 THz": {"by_the_defects": 0.24, "by_their_mass_alone": 0.17, "by_their_bonds_alone": 0.063, "in_the_pure_crystal": 36}, "3 THz": {"by_the_defects": 1.6, "by_their_mass_alone": 1.1, "by_their_bonds_alone": 0.33, "in_the_pure_crystal": 81}, "4 THz": {"by_the_defects": 7.1, "by_their_mass_alone": 5.3, "by_their_bonds_alone": 1.1, "in_the_pure_crystal": 140}, "6 THz": {"by_the_defects": 96, "by_their_mass_alone": 92, "by_their_bonds_alone": 8.6, "in_the_pure_crystal": 280}, "8 THz": {"by_the_defects": 88, "by_their_mass_alone": 75, "by_their_bonds_alone": 19, "in_the_pure_crystal": 360}, "12 THz": {"by_the_defects": 64, "by_their_mass_alone": 33, "by_their_bonds_alone": 38, "in_the_pure_crystal": 380}}}, "lowest_resonance": {"frequency_THz": 8.7}, "the_guest's_neighbours": [{"to": "3 O", "distance_Å": 1.94, "stretching_constant_eV_per_Å2": 6.9}, {"to": "3 O", "distance_Å": 2.03, "stretching_constant_eV_per_Å2": 3.6}], "Al's_neighbours_in_the_pure_crystal": [{"to": "3 O", "distance_Å": 1.86, "stretching_constant_eV_per_Å2": 6.4}, {"to": "3 O", "distance_Å": 1.97, "stretching_constant_eV_per_Å2": 1.6}], "principal_stiffnesses_against_moving_that_atom_alone_eV_per_Å2": {"Cu": [18.1, 21.2, 21.2], "Al in the pure crystal": [19.0, 21.7, 21.7]}}}, "agreement": "At 300 K, 1e20 of these defects per cm³ lower the mean conductivity by 12% in r²SCAN, 11% in HSE06 and 12% in PBEsol. So the methods roughly agree on the added resistivity, whose largest value is 1.22 times the smallest. Beside that of the Al that it replaces, the guest's mean stiffness is 1% higher in r²SCAN, 8% higher in HSE06 and 3% lower in PBEsol, so they disagree on that change's sign. In every method the change of mass alone scatters more than that of the bonds. The lowest resonance is at 9.1 THz in r²SCAN, 11 THz in HSE06 and 8.7 THz in PBEsol.", "structure": {"host": {"cell_in_Å": {"r²SCAN": {"a": 4.754, "c": 12.98}, "HSE06": {"a": 4.751, "c": 12.973}, "PBEsol": {"a": 4.773, "c": 13.008}}, "sites_in_r²SCAN": [["Al", "12c", 0.0, 0.0, 0.1482], ["O", "18e", 0.3063, 0.0, 0.25]], "starting_structure": "a measured one from the Crystallography Open Database"}, "the_guest's_place_in_r²SCAN_as_fractions_of_the_cell": [0.0, 0.0, 0.149], "nearby_atoms_in_r²SCAN_in_Å_from_the_guest_with_x_along_a_and_y_in_the_plane_of_a_and_b": [["Cu", 0.0, 0.0, 0.0], ["O", 0.96, 1.44, -0.86], ["O", -1.72, 0.12, -0.86], ["O", 0.76, -1.55, -0.86], ["O", 1.49, 0.02, 1.36], ["O", -0.76, 1.28, 1.36], ["O", -0.73, -1.3, 1.36], ["Al", 0.0, 0.0, 2.64], ["Al", -2.38, 1.37, 0.47], ["Al", 0.0, -2.75, 0.47], ["Al", 2.38, 1.38, 0.47]]}, "notes": {"on all the methods": ["These values are for this defect alone, spread at random, with no clusters or precipitates. The higher concentrations may be far more than the crystal can dissolve.", "Scattering by the defect's spin, or by its hopping between equivalent distortions, is left out.", "Spin–orbit coupling is left out.", "In r²SCAN, the added resistivity at 1e20 per cm³ changes by 0.3% without the finest mesh of wavevectors, by relaxation times, and by 6% if the second neighbours' own force constants come from the strain alone.", "One of the pure crystal's shear moduli can be found from its long waves in two ways, which elasticity requires to agree. As speeds of sound, they differ by 7% in r²SCAN, probably from errors in the supercell's most distant force constants. ", "The pure crystal's own force constants and scattering rates were calculated once beforehand, in 304 core-hours, which the runs below leave out."]}, "run_times": ["r²SCAN relaxation in VASP, 2 runs (80 atoms): 179 to 1,572 s each on 16 vCPUs (AMD EPYC).", "r²SCAN force constants in VASP, 2 runs (80 atoms): 787 to 1,866 s each on 16 vCPUs (AMD EPYC).", "the change in the force constants, and the supercell's stability, 4 runs: 1 to 3 s each on 4 vCPUs (AMD EPYC, Intel Xeon).", "r²SCAN relaxation in VASP (160 atoms): 4,608 s on 32 vCPUs (AMD EPYC).", "r²SCAN force constants in VASP, 3 runs (160 atoms): 1,972 to 3,068 s each on 32 vCPUs (AMD EPYC, Intel Xeon).", "the T-matrix, and the Boltzmann equation in phono3py, 3 runs: 164 to 258 s each on 16 vCPUs (AMD EPYC, Intel Xeon).", "the scattering's phase shifts, for any resonances, 3 runs: 54 to 70 s each on 16 vCPUs (AMD EPYC, Intel Xeon).", "HSE06 relaxation in VASP (80 atoms): 1,527 s on 16 vCPUs (AMD EPYC).", "HSE06 single point, with the orbitals' phases, in VASP (80 atoms): 852 s on 16 vCPUs (Intel Xeon).", "HSE06 force constants in VASP, 3 runs (80 atoms): 2,083 to 2,554 s each on 16 vCPUs (AMD EPYC, Intel Xeon).", "PBEsol relaxation in VASP (80 atoms): 166 s on 16 vCPUs (AMD EPYC).", "PBEsol force constants in VASP (80 atoms): 902 s on 16 vCPUs (AMD EPYC)."]}